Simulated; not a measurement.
{"formula": "LiHgCl3", "space_group": "Cmc2_1", "property": "Bader charges", "method": {"name": "r²SCAN+rVV10, with Bader's analysis of the density", "program": "our DFT code", "known_error": "In our tests on over 100 crystals, our DFT code's and VASP's mean charges of an element differed by 0.01 e in the median, and by about 0.3 e at most, in perchlorates, where our DFT code's match a calculation with all the electrons."}, "notes": ["A Bader charge is not an oxidation state: in a salt it's usually smaller, and in an alloy it also counts how the atoms share the space.", "Our own script averages the atoms' charges, and gives any maximum of the density on a bond between two like atoms of a non-metal or metalloid to those atoms.", "The values leave out spin–orbit coupling.", "The remaining notes are on the crystal's structure and ground state.", "The gap of a halide in r²SCAN+rVV10 is typically 25 to 35% too narrow, by our tests."], "values": {"mean_charges_e": {"Li": 0.91, "Hg": 0.93, "Cl": -0.61}, "mean_basin_volumes_Å3": {"Li": 3.8, "Hg": 20.9, "Cl": 31.0}}, "structure": {"cell": {"a": 4.352, "b": 17.495, "c": 6.192}, "sites": [["Li", "4a", 0, 0.1182, 0], ["Hg", "4a", 0, 0.3496, 0.039], ["Cl", "4a", 0, 0.0857, 0.3653], ["Cl", "4a", 0, 0.2384, 0.7954], ["Cl", "4a", 0, 0.4231, 0.3769]], "relaxed_in": "r²SCAN+rVV10", "starting_structure": "a calculated one from the Alexandria database"}, "ground_state": {"method": "r²SCAN+rVV10", "program": "our DFT code", "energy_above_hull_meV_per_atom": 46, "magnetic_order": "none"}, "run_times": {"this_property": ["Our DFT code, r²SCAN+rVV10 single point with Bader charges (10 atoms, 162 k-points): 40 s on 4 vCPUs (Intel Xeon)."]}}